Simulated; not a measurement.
{"formula": "Ag2(NH3)4SO4", "space_group": "P-42_1c", "property": "relaxed structure and formation energy", "method": {"name": "r²SCAN+rVV10", "program": "dft", "known_error": "On molecular and organic crystals with hydrogen in our tests, none with a Hubbard U, it put 14 formation energies 0.1 eV per atom below their measured enthalpies, and made volumes 5% too small, on average. Its competing phases and elements may have used one too. Put on one zero, their energies agreed within 0.13 meV per atom in nine of ten, but about one magnetic run in fifty ended in another state."}, "notes": ["The hull is built from a list of measured and predicted phases of these elements, in the same method. Most of those were relaxed by a learned potential and then loosely by DFT, which in a few left the potential's cell as it was.", "In our tests the cohesive energies of 22 transition metals missed by 0.4 eV per atom on average, and a compound carries its elements' errors in proportion.", "The formation energy leaves out zero-point energy, which matters with so much hydrogen, and in our tests those of compounds rich in N–H bonds lay 0.06 to 0.19 eV per atom below their measured enthalpies.", "A label such as H1 counts that element's sites, in the structure's order.", "Our list of phases has no other structure of this formula, so none was compared.", "r²SCAN+rVV10 puts Cu's and Ag's filled d levels too high, so such a compound's gap is typically 0.6 to 1.1 eV too narrow, and can close."], "values": {"formation_energy_eV_per_atom": -0.643, "energy_above_hull_meV_per_atom": 43, "cohesive_energy_eV_per_atom": 3.6, "band_gap_eV": 3.09, "gap_is_direct": true, "least_direct_gap_eV": 3.09, "density_g_per_cm3": 2.89, "volume_Å3_per_atom": 9.5, "magnetic_order": "none", "dimensions_of_bonding": 1, "is_polar": false, "nearest_neighbours_Å": {"N–H": 1.02, "O–S": 1.48, "Ag–N": 2.11}, "neighbours": {"Ag": "2 N at 2.11 Å (174° apart) and 2 Ag at 3.13 Å", "O": "1 S at 1.48 Å", "N": "3 H at 1.02 Å and 1 Ag at 2.11 Å", "H1, H2 and H3": "1 N at 1.02 Å, facing 1 O at 1.90 to 1.95 Å (N–H···O 166 to 167°)", "S": "4 O at 1.48 Å"}, "lowest_mixture_of_other_formulas": [{"formula": "(NH4)2SO4", "space_group": "Pna2_1", "share_of_atoms": 0.652, "formation_energy_eV_per_atom": -0.92, "structure_is_from": "the Materials Project"}, {"formula": "NH3", "space_group": "P2_13", "share_of_atoms": 0.232, "formation_energy_eV_per_atom": -0.365, "structure_is_from": "the Materials Project"}, {"formula": "Ag", "share_of_atoms": 0.087}, {"formula": "N2", "space_group": "P4_2/mnm", "share_of_atoms": 0.029, "formation_energy_eV_per_atom": -0.047, "structure_is_from": "the Materials Project"}], "energy_above_that_mixture_meV_per_atom": 43}, "measured": ["The calculation began from the structure of COD 8104165 (Zachwieja and Jacobs, Zeitschrift für Kristallographie 201, 207, 1992).", "Measured: density 2.7695 g/cm³ (single crystal, 293 K)."], "structure": {"cell": {"a": 8.359, "c": 6.253}, "sites": [["Ag", "4d", 0, 0.5, 0.0097], ["O", "8e", 0.0595, 0.1327, 0.1361], ["N", "8e", 0.1129, 0.7256, 0.4924], ["H", "8e", 0.0659, 0.7869, 0.3653], ["H", "8e", 0.1021, 0.7952, 0.626], ["H", "8e", 0.2322, 0.7072, 0.4645], ["S", "2a", 0, 0, 0]], "relaxed_in": "r²SCAN+rVV10", "before_relaxation": {"source": "a measured one from the Crystallography Open Database", "space_group": "P-42_1c", "cell": {"a": 8.442, "c": 6.399}, "sites": [["Ag", "4d", 0, 0.5, 0.0081], ["O", "8e", 0.0595, 0.1301, 0.1309], ["N", "8e", 0.1081, 0.725, 0.4917], ["H", "8e", 0.063, 0.773, 0.397], ["H", "8e", 0.082, 0.79, 0.584], ["H", "8e", 0.183, 0.713, 0.48], ["S", "2a", 0, 0, 0]]}}, "notes_on_the_results": {"notes": ["DFT reaches this structure both by itself and after a learned potential has taken the relaxation's first steps. No distortion of lower symmetry was looked for, except any that an order of spins or orbitals brings, so the crystal may be unstable against one.", "The strongest bonds, judged by their lengths, form chains and separate SO₄ groups, and the shortest contact between those is O–H at 1.90 Å. Between atoms other than H it is O–N at 2.91 Å.", "The formation energy is relative to fcc Ag, O₂ molecules, N₂ molecules, H₂ molecules and orthorhombic S₈.", "The relaxed crystal is itself among the listed phases, one from the Materials Project, and the Materials Project or the COD lists a sample in its space group.", "No moments survive from a start with parallel spins.", "The band gap is direct, at Γ."]}, "run_times": {"relaxation_and_ground_state": ["The learned potential PET-MAD, first guess at the structure, which DFT may not use (46 atoms): 27 s on 4 vCPUs (Intel Xeon).", "r²SCAN+rVV10 single point, 2 runs (46 atoms, 24 k-points, spin-polarised): 15 to 18 s each on 16 vCPUs (AMD EPYC).", "r²SCAN+rVV10 relaxation, 4 runs (46 atoms): from 17 s (16 k-points, 6 steps) to 23 s (3×3×3 k-mesh, 8 steps) on 16 vCPUs (AMD EPYC), summing to 77 s.", "r²SCAN+rVV10 single point with band energies, 2 runs (46 atoms, 24 k-points): 12 s (bands at 5 k-points) and 37 s (bands at 58 k-points) on 16 vCPUs (AMD EPYC).", "Together these used 44 vCPU-minutes."]}}